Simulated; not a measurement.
{"material": "amorphous SiO₂/largely crystalline HfO₂ with an oxide layer of 50% Bi and 50% Zr", "family": "dipole layers between amorphous silica and largely crystalline hafnia", "design": {"dopant": "Bi", "codopant": "Zr", "share": 50}, "added_cations_1e14_per_cm2": {"Bi": 3.63, "Zr": 3.63}, "method": "Learned potentials made this structure. NEP89 quenched the two films, and PET-MAD relaxed them, and then, with every mass set to 25 u, melted the middle of the stack at 5000 K, held it at 3200 K for 4.5 ps, cooled it to 1400 K in 9 ps and then to 100 K, and relaxed it. r²SCAN at 500 eV (PAW, Γ point, dipole correction) then relaxed it for up to 12 steps, towards 0.12 eV/Å. Atoms tagged 0 stayed where the potentials put them, and those tagged 2 moved as one body. The undoped stacks' and crystalline oxides' values were calculated beforehand in the DFT code, with the same PAW files. A threshold shift is the vacuum step of a blank, which is the same stack with a layer of HfO₂, less this stack's.", "check_against_measurements": "This method missed its check: for six elements, differences between mean shifts were 0.32 V off, where 0.25 was allowed and predicting no change gives 0.44. That supports a large change's direction, and not its size. The other quantities are unchecked. No measured shift was compared for Bi. No measured shift was compared for Zr.", "limits": "There is no silicon channel, gate metal or fixed charge, and the layer was put at the interface by hand. The potentials have no explicit long-range electrostatics. PET-MAD's energies favour large dipoles more than r²SCAN's do, so it probably exaggerates differences between layers. The slab's free faces can set its gap. The melt's height is fixed by an assumed volume for each oxide, which the added thickness mostly repeats.", "note": "This is one small glass. Its step scatters from glass to glass by 0.6 to 1.2 V, depending on the layer, so only the mean of many is a prediction. A state's shares are as the DFT code divides it among the atoms, and another division would give other shares.", "zero_of_the_shifts": "The blank only adds HfO₂ to HfO₂, which should shift nothing, yet its vacuum step lies 0.26 ± 0.05 V from that of the stack with no layer, for an unknown cause. So the zero of these shifts is unsure by about that much, and those from the blank were mostly more negative than the measured ones.", "threshold_shift_of_all_cells_V": {"mean": -0.333, "standard_error": 0.068, "cells": 127, "mean_from_the_stack_with_no_layer": -0.069}, "r2SCAN": {"vacuum_step_hafnia_less_silica_eV": -0.91, "slab_gap_eV": 2.822, "highest_filled_state_shares": {"Si": 0.0, "O": 0.95, "Hf": 0.05, "Zr": 0.0, "Bi": 0.0}, "lowest_empty_state_shares": {"Si": 0.01, "O": 0.39, "Hf": 0.02, "Zr": 0.16, "Bi": 0.41}, "threshold_shift_V": -1.022, "largest_force_left_eV_per_angstrom": 0.616, "dopants": {"Bi": {"effective_coordination_number": 3.64, "oxygen_bond_angstrom": 2.175, "share_of_its_oxygens_on_Si": 0.38, "share_of_its_oxygens_on_Hf": 0.38}, "Zr": {"effective_coordination_number": 5.65, "oxygen_bond_angstrom": 2.103, "share_of_its_oxygens_on_Si": 0.25, "share_of_its_oxygens_on_Hf": 0.5}}, "Si_O_Si_bridges": 42, "oxygens_on_one_Si": 12, "O_O_bonds": 0}, "structure_from_the_learned_potentials": {"cell_angstrom": [10.5, 10.5, 29.0], "elements": "Si O O O O Si Si O O O Si O Si O O Si Si O Si Si O O O O O O O Si O O Si O O O O O O O Si O Si Si O O Si O Si O O O O Si O O O O Si O O O Si O O Si O O Si O O Si Si Si O Hf Hf O O O O O O O O Hf O Hf O O O O O Hf O Hf O Hf O O O O O Hf Hf O O Hf Hf O O O O O Hf Hf O O O O Hf Hf O O O O Hf Hf O O O O Hf Hf O O Hf Hf O Hf Hf O O O Hf O Zr O O O Zr O Bi O Bi Zr O Bi O O O O O O Bi O O Zr", "tags": "0000010110110111001010101011001011000011011001010110110111100001101001002212221211111122212121211221211122121112221111221221121112222221122122111111111111111111111111", "positions_angstrom": [[2.89, 8.423, 5.578], [7.888, 6.806, 5.926], [8.286, 2.009, 6.905], [9.665, 8.575, 5.43], [4.387, 8.602, 5.003], [7.413, 2.029, 13.149], [6.776, 9.222, 8.46], [4.233, 3.715, 9.455], [10.157, 3.949, 12.235], [8.072, 8.752, 7.596], [0.612, 10.153, 16.412], [8.28, 5.192, 10.81], [1.938, 3.24, 6.645], [7.215, 0.018, 9.343], [2.739, 6.884, 13.684], [9.415, 5.41, 9.624], [1.843, 8.073, 8.119], [3.144, 2.26, 6.166], [8.46, 0.839, 15.776], [1.388, 6.0, 6.12], [5.803, 1.917, 10.348], [4.971, 0.527, 5.413], [0.583, 9.292, 17.813], [1.742, 9.541, 5.221], [10.286, 4.052, 9.664], [8.966, 5.626, 8.115], [5.889, 1.864, 13.585], [8.694, 4.717, 12.338], [0.643, 9.047, 7.578], [0.4, 2.81, 6.341], [0.157, 0.586, 9.819], [2.182, 4.626, 5.882], [4.157, 9.714, 9.944], [10.191, 6.768, 10.035], [7.006, 9.18, 5.168], [5.868, 2.868, 5.857], [1.496, 6.551, 7.652], [10.315, 5.756, 5.822], [2.631, 9.67, 10.438], [6.252, 8.127, 9.551], [8.16, 8.385, 6.002], [6.668, 0.614, 10.763], [7.755, 1.181, 11.8], [10.125, 0.452, 5.95], [8.85, 5.644, 6.491], [7.659, 3.629, 12.925], [0.329, 9.528, 6.04], [2.078, 8.247, 9.721], [4.987, 1.571, 7.917], [10.286, 1.679, 10.956], [1.918, 3.13, 10.826], [9.874, 1.693, 6.922], [9.99, 9.689, 10.195], [6.999, 0.282, 16.092], [2.157, 7.042, 5.143], [2.516, 5.504, 10.312], [5.214, 8.686, 10.689], [1.791, 0.39, 9.871], [4.356, 1.07, 16.649], [5.635, 9.435, 7.333], [4.702, 1.822, 6.324], [6.578, 3.609, 8.219], [3.113, 8.473, 7.195], [0.307, 3.196, 10.948], [9.65, 10.218, 15.687], [1.97, 3.516, 8.23], [2.656, 4.014, 9.653], [10.328, 1.296, 8.407], [8.047, 4.34, 6.027], [5.415, 2.722, 8.998], [7.188, 3.207, 6.749], [5.518, 9.542, 5.72], [3.491, 2.096, 22.169], [10.49, 0.625, 23.563], [3.029, 9.29, 14.113], [6.986, 2.095, 22.174], [5.236, 4.583, 23.939], [5.242, 7.024, 23.99], [3.135, 1.282, 19.136], [5.242, 9.832, 23.936], [8.776, 8.634, 20.327], [5.513, 3.234, 16.282], [6.255, 5.583, 18.061], [3.63, 10.027, 19.821], [1.617, 6.743, 16.473], [1.856, 7.624, 18.193], [10.488, 4.623, 21.982], [10.485, 7.346, 22.177], [10.496, 9.874, 21.978], [5.163, 3.34, 20.269], [1.743, 9.829, 23.933], [5.407, 9.831, 16.808], [3.488, 4.624, 21.984], [7.27, 9.874, 19.741], [10.488, 2.098, 22.176], [7.008, 4.636, 19.83], [1.801, 9.066, 20.136], [3.489, 7.344, 22.18], [8.736, 4.583, 23.938], [10.347, 3.625, 18.394], [6.993, 7.342, 22.171], [5.234, 7.245, 18.828], [1.708, 2.594, 18.349], [0.765, 6.549, 19.355], [1.743, 1.771, 23.986], [3.491, 0.625, 23.561], [3.649, 4.728, 19.932], [8.735, 7.027, 23.997], [3.77, 8.85, 18.12], [0.663, 5.033, 14.522], [8.734, 3.441, 20.408], [3.495, 9.869, 21.979], [6.989, 5.876, 23.566], [8.737, 3.213, 22.465], [5.274, 8.709, 20.343], [5.586, 0.41, 18.946], [3.393, 3.758, 14.322], [8.587, 0.796, 20.473], [6.988, 0.627, 23.565], [8.738, 8.463, 22.462], [5.388, 5.929, 20.341], [1.736, 4.579, 23.938], [8.743, 9.836, 23.93], [4.455, 6.015, 16.03], [10.244, 4.967, 19.888], [1.738, 8.46, 22.462], [1.758, 3.701, 16.521], [0.395, 1.291, 19.298], [3.154, 0.709, 14.011], [5.236, 1.776, 23.992], [5.238, 3.215, 22.464], [5.242, 8.461, 22.463], [1.732, 7.021, 23.992], [6.989, 9.872, 21.981], [10.484, 5.875, 23.568], [8.944, 2.054, 18.825], [3.556, 3.647, 18.243], [1.74, 3.213, 22.462], [3.486, 5.874, 23.569], [3.38, 6.399, 18.821], [8.737, 1.776, 23.991], [6.99, 4.62, 21.983], [10.272, 9.96, 19.778], [8.524, 5.86, 19.636], [4.356, 2.12, 14.804], [8.659, 10.496, 18.305], [0.48, 7.528, 12.483], [6.038, 9.807, 11.562], [2.706, 5.392, 15.323], [4.457, 7.502, 11.436], [6.298, 5.136, 16.031], [2.519, 9.218, 11.993], [10.337, 6.9, 14.481], [5.109, 2.314, 18.206], [6.526, 8.578, 17.999], [0.408, 2.849, 15.23], [1.191, 1.163, 16.661], [1.512, 9.305, 15.35], [1.793, 3.748, 20.219], [9.051, 2.132, 16.609], [8.72, 6.027, 13.274], [8.452, 1.475, 14.25], [9.272, 8.094, 11.313], [7.067, 2.949, 18.532], [4.629, 9.022, 15.189], [2.487, 6.962, 11.7]]}, "structure_after_r2SCAN": {"cell_angstrom": [10.5, 10.5, 29.0], "elements": "Si O O O O Si Si O O O Si O Si O O Si Si O Si Si O O O O O O O Si O O Si O O O O O O O Si O Si Si O O Si O Si O O O O Si O O O O Si O O O Si O O Si O O Si O O Si Si Si O Hf Hf O O O O O O O O Hf O Hf O O O O O Hf O Hf O Hf O O O O O Hf Hf O O Hf Hf O O O O O Hf Hf O O O O Hf Hf O O O O Hf Hf O O O O Hf Hf O O Hf Hf O Hf Hf O O O Hf O Zr O O O Zr O Bi O Bi Zr O Bi O O O O O O Bi O O Zr", "tags": "0000010110110111001010101011001011000011011001010110110111100001101001002212221211111122212121211221211122121112221111221221121112222221122122111111111111111111111111", "positions_angstrom": [[2.89, 8.423, 5.578], [7.888, 6.806, 5.926], [8.286, 2.009, 6.905], [9.665, 8.575, 5.43], [4.387, 8.602, 5.003], [7.63, 2.102, 13.043], [6.776, 9.222, 8.46], [4.266, 3.79, 9.372], [10.368, 4.05, 12.259], [8.072, 8.752, 7.596], [0.968, 10.171, 16.178], [8.444, 5.32, 10.876], [1.938, 3.24, 6.645], [7.197, 0.058, 9.293], [2.649, 6.667, 13.623], [9.489, 5.523, 9.615], [1.843, 8.073, 8.119], [3.144, 2.26, 6.166], [8.892, 0.916, 15.509], [1.388, 6.0, 6.12], [5.748, 1.946, 10.34], [4.971, 0.527, 5.413], [0.994, 9.292, 17.55], [1.742, 9.541, 5.221], [10.401, 4.186, 9.683], [8.966, 5.626, 8.115], [6.131, 1.864, 13.548], [8.909, 4.834, 12.393], [0.643, 9.047, 7.578], [0.4, 2.81, 6.341], [0.231, 0.657, 9.827], [2.182, 4.626, 5.882], [4.255, 9.723, 9.855], [10.183, 6.95, 9.886], [7.006, 9.18, 5.168], [5.868, 2.868, 5.857], [1.496, 6.551, 7.652], [10.315, 5.756, 5.822], [2.726, 9.755, 10.338], [6.328, 8.14, 9.586], [8.16, 8.385, 6.002], [6.702, 0.693, 10.712], [7.85, 1.329, 11.618], [10.125, 0.452, 5.95], [8.85, 5.644, 6.491], [7.858, 3.726, 12.929], [0.329, 9.528, 6.04], [2.137, 8.311, 9.704], [4.987, 1.571, 7.917], [10.422, 1.783, 10.947], [2.042, 3.241, 10.834], [9.874, 1.693, 6.922], [10.084, 9.782, 10.27], [7.425, 0.428, 15.88], [2.157, 7.042, 5.143], [2.577, 5.605, 10.19], [5.295, 8.752, 10.695], [1.875, 0.468, 9.776], [4.794, 1.262, 16.443], [5.635, 9.435, 7.333], [4.702, 1.822, 6.324], [6.578, 3.609, 8.219], [3.113, 8.473, 7.195], [0.429, 3.3, 10.937], [10.053, 10.252, 15.368], [1.97, 3.516, 8.23], [2.701, 4.087, 9.598], [10.328, 1.296, 8.407], [8.047, 4.34, 6.027], [5.408, 2.739, 8.979], [7.188, 3.207, 6.749], [5.518, 9.542, 5.72], [4.068, 2.169, 21.825], [11.068, 0.698, 23.218], [3.327, 9.904, 13.84], [7.564, 2.168, 21.83], [5.813, 4.656, 23.595], [5.819, 7.097, 23.646], [3.708, 1.39, 18.926], [5.82, 9.905, 23.591], [9.315, 8.716, 19.974], [6.022, 3.431, 16.093], [6.987, 5.726, 17.654], [4.239, 10.113, 19.518], [2.054, 6.797, 16.343], [2.388, 7.74, 18.029], [11.065, 4.696, 21.638], [11.062, 7.42, 21.833], [11.073, 9.948, 21.634], [5.715, 3.447, 19.929], [2.321, 9.903, 23.589], [5.797, 9.996, 16.484], [4.065, 4.697, 21.64], [7.815, 9.941, 19.372], [11.066, 2.171, 21.832], [7.638, 4.758, 19.465], [2.371, 9.169, 19.804], [4.066, 7.418, 21.835], [9.314, 4.656, 23.594], [11.056, 3.701, 17.917], [7.57, 7.416, 21.827], [5.796, 7.294, 18.383], [2.324, 2.574, 18.003], [1.42, 6.61, 19.249], [2.32, 1.844, 23.642], [4.069, 0.698, 23.216], [4.181, 4.84, 19.624], [9.312, 7.1, 23.653], [4.263, 8.985, 17.774], [1.107, 4.87, 14.711], [9.373, 3.506, 20.04], [4.072, 9.942, 21.635], [7.566, 5.95, 23.222], [9.314, 3.286, 22.12], [5.862, 8.752, 19.97], [6.104, 0.502, 18.653], [4.451, 4.376, 14.02], [9.143, 0.865, 20.112], [7.565, 0.7, 23.221], [9.316, 8.536, 22.118], [5.997, 6.005, 19.911], [2.314, 4.652, 23.594], [9.32, 9.909, 23.586], [4.893, 6.364, 16.063], [10.895, 4.969, 19.531], [2.316, 8.534, 22.118], [2.8, 3.298, 15.867], [0.957, 1.382, 19.008], [3.172, 1.296, 13.886], [5.814, 1.849, 23.648], [5.815, 3.288, 22.12], [5.819, 8.534, 22.119], [2.31, 7.095, 23.648], [7.567, 9.946, 21.637], [11.061, 5.948, 23.223], [9.535, 2.133, 18.452], [4.075, 3.793, 17.931], [2.317, 3.286, 22.118], [4.063, 5.948, 23.225], [3.926, 6.54, 18.578], [9.314, 1.849, 23.647], [7.567, 4.694, 21.639], [10.801, 10.068, 19.497], [9.186, 5.91, 19.279], [4.656, 2.536, 14.734], [9.193, 10.606, 17.938], [0.71, 7.599, 12.269], [6.075, 9.91, 11.555], [3.24, 5.417, 15.273], [4.553, 7.598, 11.503], [6.679, 5.346, 15.61], [2.679, 9.409, 11.924], [11.045, 6.905, 14.448], [5.68, 2.442, 17.99], [7.0, 8.724, 17.576], [0.974, 2.723, 14.855], [1.577, 1.155, 16.463], [1.914, 9.386, 15.089], [2.35, 3.792, 19.906], [9.547, 2.202, 16.28], [9.082, 6.11, 13.335], [8.804, 1.487, 13.963], [9.402, 8.151, 11.372], [7.646, 3.026, 18.245], [4.943, 9.406, 14.78], [2.611, 7.002, 11.626]]}, "run_times": ["melt and quench of 2 cells with the learned potential PET-MAD, 64 runs (166 atoms): 2,964 to 5,564 s each on 4 vCPUs (AMD EPYC).", "r²SCAN relaxation, 128 runs (166 atoms): 110 to 725 s each on 16 vCPUs (AMD EPYC, Intel Xeon).", "HSE06 single point, 4 runs (166 atoms): 494 to 808 s each on 16 vCPUs (AMD EPYC, Intel Xeon)."]}